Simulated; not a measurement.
{"formula": "Cu2ZnSiS4", "space_group": "Pc", "property": "Seebeck coefficient against doping and temperature", "of": {"carriers": "holes"}, "method": {"name": "Boltzmann equation at a constant relaxation time, on HSE06's bands with spin–orbit coupling, as our own script fitted them to its levels and r²SCAN's", "program": "The DFT code and BoltzTraP2 26.3.1"}, "notes": ["BoltzTraP2 interpolated the bands from 170 k-points that symmetry leaves distinct, and misses further points near the edges by about 2 meV.", "Each mass is that of one parabolic band with as many holes and the same conductivity or Seebeck coefficient.", "The values without an axis are for grains of all orientations side by side. In so low a symmetry the axes are the conductivity's principal ones, which are found anew at each doping and temperature.", "While one sign of carrier conducts, the coefficient depends on how the relaxation time changes with energy, and not on its length. The second set of values has scattering in proportion to the density of states, which in doped crystals missed measurements by more, nearly always falling short, and sometimes had the wrong sign.", "Doping only moves the Fermi level in the static crystal's bands, which is crude at 10²¹ per cm³. Phonon drag and polarons are left out, and whether the crystal can be so doped or so heated isn't calculated.", "The remaining notes are on the crystal's structure and ground state.", "r²SCAN puts Cu's and Ag's filled d levels too high, so such a compound's gap is typically 0.6 to 1.1 eV too narrow, and can close."], "caution": "Some of these results are doubtful; see the notes after them.", "values": {"net_doping_per_cm3": [1e+18, 1e+19, 1e+20, 1e+21], "seebeck_coefficient_microvolt_per_K": {"300 K": [594, 398, 213, 76], "600 K": [699, 501, 307, 133], "900 K": [756, 558, 361, 176]}, "seebeck_coefficient_with_scattering_by_density_of_states_microvolt_per_K": {"300 K": [512, 317, 144, 33], "600 K": [621, 423, 231, 71], "900 K": [681, 483, 287, 108]}, "seebeck_coefficient_by_axis_microvolt_per_K": {"best conducting": {"300 K": [572, 376, 195, 94], "600 K": [676, 478, 329, 152], "900 K": [776, 578, 381, 191]}, "second": {"300 K": [607, 411, 223, 73], "600 K": [722, 524, 284, 126], "900 K": [751, 553, 356, 168]}, "third": {"300 K": [613, 415, 225, 59], "600 K": [701, 503, 306, 115], "900 K": [737, 538, 342, 162]}}, "conductivity_over_relaxation_time_1e18_per_ohm_m_s": {"300 K": [0.02, 0.2, 2.0, 18], "600 K": [0.018, 0.18, 1.8, 15], "900 K": [0.015, 0.15, 1.5, 13]}, "conductivity_over_relaxation_time_by_axis_1e18_per_ohm_m_s": {"best conducting": {"300 K": [0.025, 0.25, 2.3, 19], "600 K": [0.018, 0.18, 1.8, 18], "900 K": [0.017, 0.17, 1.7, 16]}, "second": {"300 K": [0.018, 0.18, 1.8, 17], "600 K": [0.018, 0.18, 1.8, 15], "900 K": [0.014, 0.14, 1.4, 12]}, "third": {"300 K": [0.018, 0.18, 1.8, 16], "600 K": [0.017, 0.17, 1.7, 14], "900 K": [0.014, 0.14, 1.4, 11]}}, "fermi_level_below_the_valence_band_top_eV": {"300 K": [-0.11, -0.05, 0.02, 0.15], "600 K": [-0.28, -0.16, -0.04, 0.12], "900 K": [-0.49, -0.31, -0.13, 0.08]}, "conductivity_mass_in_electron_masses": {"300 K": [1.4, 1.4, 1.4, 1.6], "600 K": [1.6, 1.6, 1.6, 1.8], "900 K": [1.9, 1.9, 1.9, 2.1]}, "seebeck_mass_in_electron_masses": {"300 K": [2.2, 2.2, 2.3, 2.6], "600 K": [2.5, 2.5, 2.5, 2.6], "900 K": [2.5, 2.5, 2.6, 2.6]}, "highest_power_factor_over_relaxation_time_1e10_W_per_m_K2_s": {"300 K": 11, "600 K": 28, "900 K": 41}, "doping_at_that_power_factor_per_cm3": {"300 K": 5e+20, "600 K": 7e+20, "900 K": 1e+21}, "seebeck_coefficient_at_that_power_factor_microvolt_per_K": {"300 K": 114, "600 K": 154, "900 K": 176}, "gap_of_these_bands_eV": 3.05}, "structure": {"cell": {"a": 6.112, "b": 6.368, "c": 9.575, "beta": 129.64}, "sites": [["Cu", "2a", 0, 0.1542, 0], ["Cu", "2a", 0.2458, 0.329, 0.7508], ["Zn", "2a", 0.747, 0.3254, 0.2467], ["Si", "2a", 0.5033, 0.1732, 0.499], ["S", "2a", 0.1566, 0.175, 0.5034], ["S", "2a", 0.3762, 0.3297, 0.2586], ["S", "2a", 0.6209, 0.1424, 0.9947], ["S", "2a", 0.8625, 0.3263, 0.7397]], "relaxed_in": "r²SCAN", "starting_structure": "a calculated one from the Materials Project"}, "ground_state": {"method": "r²SCAN", "program": "dft", "energy_above_hull_meV_per_atom": 0, "magnetic_order": "none"}, "notes_on_the_results": {"notes": ["The bands are r²SCAN's, corrected by a fit to HSE06's own levels at 40 k-points. Near the edges the fit misses a point that is left out of it by about 3 meV, on average.", "The bands have a gap of 3.05 eV, against a gap of 2.12 eV in r²SCAN with spin–orbit coupling.", "Within 0.3 eV of their top, the valence bands have maxima at Γ (one valley), at Γ (one valley, 0.02 eV lower), at the zone-boundary point k = (0, 0.5, 0) (one valley, 0.07 eV lower) and at Γ (one valley, 0.12 eV lower). Here k is in the reciprocal axes of the conventional cell. Valleys with a barrier of under 15 meV between them count as one.", "The highest power factor is sought among the dopings of 10¹⁷ to 10²¹ per cm³ that give the coefficient the carriers' own sign, and leave the Fermi level within 0.5 eV of the gap. At 900 K it is still rising at one of those limits."], "on_the_method": {"known_error": "In our only tests with gaps over 1 eV in r²SCAN, on three oxides and TiCoSb, whose gaps reach 2.2 eV, it fell short of all 14 measured coefficients, typically by a third."}}, "run_times": {"this_property": ["r²SCAN+SOC single point with band energies, 5 runs (16 atoms, 36 k-points): from 23 s (bands at 10 k-points) to 55 s (bands at 61 k-points) on 16 vCPUs (AMD EPYC), summing to 3.7 min.", "Gaussian-process model of a hybrid's correction to the bands, 3 runs: 2 s each on 4 vCPUs (AMD EPYC), summing to 6 s.", "HSE06+SOC single point with band energies, 4 runs (16 atoms, 3×3×3 k-mesh, light settings): from 2.1 min (bands at 6 k-points) to 2.7 min (bands at 9 k-points) on 32 vCPUs (AMD EPYC), summing to 9.5 min.", "BoltzTraP2, band interpolation and Boltzmann transport (16 atoms, 30 bands, 170 irreducible k-points): 7 s on 4 vCPUs (AMD EPYC).", "BoltzTraP2, band interpolation and search for valleys (16 atoms, 30 bands, 170 irreducible k-points): 3 s on 4 vCPUs (AMD EPYC).", "Together these used 6.1 vCPU-hours."]}}